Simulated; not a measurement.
{"formula": "K4LiRh3O8", "space_group": "R-3m", "property": "Bader charges", "method": {"name": "r²SCAN, with Bader's analysis of the density", "program": "our DFT code", "known_error": "In our tests on over 100 crystals, our DFT code's and VASP's mean charges of an element differed by 0.01 e in the median, and by about 0.3 e at most, in perchlorates, where our DFT code's match a calculation with all the electrons."}, "notes": ["Sites are numbered by element in the order of the structure's list, and are given only where an element's atoms differ by 0.05 e or more.", "A range is over the atoms of one site, which the magnetic order or its distortion makes unlike.", "A Bader charge is not an oxidation state: in a salt it's usually smaller, and in an alloy it also counts how the atoms share the space.", "Our own script averages the atoms' charges, and gives any maximum of the density on a bond between two like atoms of a non-metal or metalloid to those atoms.", "The remaining notes are on the crystal's structure and ground state.", "r²SCAN can choose the wrong magnetic order, or give one to a crystal that really has none."], "caution": "The crystal's structure or ground state is in some doubt; see the notes after the results.", "values": {"mean_charges_e": {"K": 0.82, "Li": 0.91, "Rh": 1.46, "O": -1.07}, "charges_of_unlike_sites_e": {"Rh": {"from": 1.41, "to": 1.48}, "O1": -1.02, "O2": -1.08}, "mean_basin_volumes_Å3": {"K": 15.9, "Li": 3.2, "Rh": 12.0, "O": 12.1}}, "structure": {"cell": {"a": 6.313, "c": 17.36}, "sites": [["K", "3a", 0, 0, 0], ["K", "9e", 0.5, 0, 0], ["Li", "3b", 0, 0, 0.5], ["Rh", "9d", 0.5, 0, 0.5], ["O", "6c", 0, 0, 0.2248], ["O", "18h", 0.1556, 0.8444, 0.1094]], "relaxed_in": "r²SCAN", "starting_structure": "a calculated one from the Alexandria database"}, "ground_state": {"method": "r²SCAN", "program": "our DFT code", "energy_above_hull_meV_per_atom": 0, "magnetic_order": "antiferromagnetic"}, "notes_on_the_results": {"notes": ["The remaining notes are on the crystal's structure and ground state.", "In its magnetic order, a distortion strains the crystal by up to 0.2% and shifts atoms by up to 0.02 Å, which is averaged out in the structure that is given.", "Without a U, the gap in r²SCAN of a compound with moments on an open d shell can be several times too narrow.", "The ground state leaves out spin–orbit coupling, which is strong on Rh, and can change or remove the moments, and with them the order and any gap."]}, "run_times": {"this_property": ["Our DFT code, r²SCAN single point with Bader charges (32 atoms, 686 k-points, spin-polarised): 8.4 min on 16 vCPUs (Intel Xeon)."]}}